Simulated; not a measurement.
{"formula": "C8H16Cu4I4S4", "space_group": "P4/n", "property": "spin–orbit splittings at the band edges", "method": {"name": "r²SCAN with spin–orbit coupling", "program": "dft", "known_error": "In our tests on 11 semiconductors with no atom heavier than tellurium, r²SCAN's split-off energies were typically 5% under the measured ones (in Carrier and Wei, arXiv:cond-mat/0403409), while its gaps are usually too narrow, and its spin splittings have had only one test against measurement (Sakano et al., arXiv:1205.3005)."}, "notes": ["The bands, and so the gap, were made self-consistent with spin–orbit coupling, with no atom moved.", "The crystal has an inversion, which with time reversal keeps every level twofold, so no band's spins are split.", "The remaining notes are on the crystal's structure and ground state.", "r²SCAN binds monovalent Cu in halides too weakly against divalent Cu and the metal, by 0.3 to 0.5 eV for each Cu atom in our tests against measurement. So it makes the real CuCl, CuBr and CuI unstable, and halides with less Cu too stable.", "r²SCAN+rVV10 puts Cu's and Ag's filled d levels too high, so such a compound's gap is typically 0.6 to 1.1 eV too narrow, and can close."], "values": {"r²SCAN_gap_without_the_coupling_eV": 1.77, "r²SCAN_gap_with_the_coupling_eV": 1.74, "valence_top_at": "Γ", "conduction_bottom_at": "Z", "valence_spin_splitting_meV": 0, "valence_spin_splitting_coefficient_α_eV_Å": 0, "conduction_spin_splitting_meV": 0, "conduction_spin_splitting_coefficient_α_eV_Å": 0}, "structure": {"origin_choice": 2, "cell": {"a": 11.114, "c": 8.095}, "sites": [["Cu", "8g", 0.1366, 0.7265, 0.1103], ["C", "8g", 0.0583, 0.3455, 0.5996], ["C", "8g", 0.0853, 0.1152, 0.7409], ["H", "8g", -0.006, 0.4013, 0.5323], ["H", "8g", 0.047, 0.4632, 0.8116], ["H", "8g", 0.124, 0.3134, 0.5094], ["H", "8g", 0.1425, 0.1637, 0.828], ["S", "8g", 0.0309, 0.7832, 0.3347], ["I", "8g", 0.0206, 0.7636, 0.8365]], "relaxed_in": "r²SCAN+rVV10", "starting_structure": "a measured one from the Crystallography Open Database"}, "ground_state": {"method": "r²SCAN+rVV10", "program": "dft", "energy_above_hull_meV_per_atom": 51, "magnetic_order": "none"}, "notes_on_the_results": {"notes": ["Without the coupling, neither edge is a threefold level that lies clear of the other bands, so no split-off energy is given.", "The remaining notes are on the crystal's structure and ground state.", "Its volume ends 5% smaller than in the measured structure from which it began. The calculation leaves out thermal and zero-point expansion."]}, "run_times": {"this_property": ["r²SCAN single point (72 atoms, 8 k-points): 45 s on 4 vCPUs (Intel Xeon).", "r²SCAN single point (72 atoms, 54 k-points): 20 s on 16 vCPUs (Intel Xeon).", "r²SCAN single point with band energies, 2 runs (72 atoms, 8 k-points): 26 s (bands at 15 k-points) and 44 s (bands at 33 k-points) on 16 vCPUs (Intel Xeon).", "r²SCAN+SOC single point with band energies (72 atoms, 8 k-points, with a search for the band edges over many further k-points): 1.7 min on 16 vCPUs (Intel Xeon).", "Together these used 54 vCPU-minutes."]}}